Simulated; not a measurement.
{"series": "Responses to fields and strains: Hf0.75Zr0.25O2 with 2n La on cation sites and n anion vacancies, in a cell of 32 formula units, stress-free", "what_changes": "the number n", "about": "These values are gathered from the members' own records, and the series may have further members that aren't given here. A pair of members is compared in the methods that have both. The methods disagree on it if two put it in opposite orders, each by more than any stated margin, and it's otherwise too close to tell if one is within that margin. Signs are counted likewise. A percentage is null where the mean size is within the margin. Agreement between methods doesn't show that they're right.", "quantities": [{"quantity": "the polar phase's mean static permittivity", "methods_and_checks": ["DFT, for one domain at 0 K, from structures that the learned potential PET-MAD proposed. Each functional has its own relaxations. Against measurements, the static permittivity of stress-free cells in r²SCAN+rVV10 had errors of −31 to +145% (8 values) in HfO2 and its alloys and −11 to +27% (6 values) in ZrO2 and its alloys."], "members": [{"member": "n = 0 (Hf24Zr8O64)", "r²SCAN+rVV10": 21.9, "r²SCAN": 22.6, "PBEsol": 23.2, "LDA": 21.9, "HSE06": 21.7}, {"member": "n = 1 (Hf23Zr7La2O63)", "r²SCAN+rVV10": 22.8, "r²SCAN": 23.5, "PBEsol": 24.1, "LDA": 22.7, "HSE06": 22.7}, {"member": "n = 2 (Hf21Zr7La4O62)", "note": "In HSE06 the polar cell lies 28% of the way from the pure phase to the tetragonal phase, so its piezoelectric constants can be far from an undistorted one's.", "r²SCAN+rVV10": 25.2, "r²SCAN": 27.2, "PBEsol": 26.7, "LDA": 25.5, "HSE06": 24.9}], "agreement": {"margin": 0.2, "all methods": {"on_each_member's_sign": {"agree": 3, "disagree": 0}, "on_each_pair's_order": {"agree": 3, "disagree": 0}}, "r²SCAN against r²SCAN+rVV10": {"on_each_member's_sign": {"agree": 3, "disagree": 0}, "on_each_pair's_order": {"agree": 3, "disagree": 0}, "mean_difference": 1.13, "mean_absolute_difference_as_percent_of_the_mean_size": 4.9, "mean_absolute_difference_in_changes_between_members_as_percent_of_their_mean_size": 39.4}, "PBEsol against r²SCAN+rVV10": {"on_each_member's_sign": {"agree": 3, "disagree": 0}, "on_each_pair's_order": {"agree": 3, "disagree": 0}, "mean_difference": 1.37, "mean_absolute_difference_as_percent_of_the_mean_size": 5.9, "mean_absolute_difference_in_changes_between_members_as_percent_of_their_mean_size": 6.1}, "LDA against r²SCAN+rVV10": {"on_each_member's_sign": {"agree": 3, "disagree": 0}, "on_each_pair's_order": {"agree": 3, "disagree": 0}, "mean_difference": 0.0667, "mean_absolute_difference_as_percent_of_the_mean_size": 0.6, "mean_absolute_difference_in_changes_between_members_as_percent_of_their_mean_size": 12.1}, "HSE06 against r²SCAN+rVV10": {"on_each_member's_sign": {"agree": 3, "disagree": 0}, "on_each_pair's_order": {"agree": 3, "disagree": 0}, "mean_difference": -0.2, "mean_absolute_difference_as_percent_of_the_mean_size": 0.9, "mean_absolute_difference_in_changes_between_members_as_percent_of_their_mean_size": 6.1}}}, {"quantity": "the polar phase's e33, in C/m²", "methods_and_checks": ["DFT, for one domain at 0 K, from structures that the learned potential PET-MAD proposed. Each functional has its own relaxations. Signs are for an axis along the polarisation, as counted from the fluorite structure. This quantity wasn't checked against measurements in HfO2 or ZrO2."], "members": [{"member": "n = 0 (Hf24Zr8O64)", "r²SCAN+rVV10": -1.46, "r²SCAN": -1.32, "PBEsol": -1.39, "LDA": -1.54, "HSE06": -1.32}, {"member": "n = 1 (Hf23Zr7La2O63)", "r²SCAN+rVV10": -1.48, "r²SCAN": -1.35, "PBEsol": -1.41, "LDA": -1.59, "HSE06": -1.34}, {"member": "n = 2 (Hf21Zr7La4O62)", "note": "In HSE06 the polar cell lies 28% of the way from the pure phase to the tetragonal phase, so its piezoelectric constants can be far from an undistorted one's.", "r²SCAN": 0.8, "PBEsol": -0.51, "LDA": -0.66, "HSE06": -0.58}]}, {"quantity": "the polar phase's d33 with its plane clamped, in pm/V", "methods_and_checks": ["DFT, for one domain at 0 K, from structures that the learned potential PET-MAD proposed. Each functional has its own relaxations. Signs are for an axis along the polarisation, as counted from the fluorite structure. This quantity wasn't checked against measurements in HfO2 or ZrO2."], "members": [{"member": "n = 0 (Hf24Zr8O64)", "r²SCAN+rVV10": -3.64, "r²SCAN": -3.28, "PBEsol": -3.61, "LDA": -3.89, "HSE06": -3.21}, {"member": "n = 1 (Hf23Zr7La2O63)", "r²SCAN+rVV10": -4.09, "r²SCAN": -3.7, "PBEsol": -4.05, "LDA": -4.39, "HSE06": -3.58}, {"member": "n = 2 (Hf21Zr7La4O62)", "note": "In HSE06 the polar cell lies 28% of the way from the pure phase to the tetragonal phase, so its piezoelectric constants can be far from an undistorted one's. The polar phase's softest strain has a modulus of 49 GPa in r²SCAN+rVV10, 18 GPa in r²SCAN, 56 GPa in PBEsol, 63 GPa in LDA and 57 GPa in HSE06, so the constants d that involve it are uncertain.", "r²SCAN": 8.07, "PBEsol": -1.36, "LDA": -1.75, "HSE06": -1.56}]}, {"quantity": "the tetragonal phase's mean static permittivity", "methods_and_checks": ["DFT, for one domain at 0 K, from structures that the learned potential PET-MAD proposed. Each functional has its own relaxations. Against measurements, the static permittivity of stress-free cells in r²SCAN+rVV10 had errors of −31 to +145% (8 values) in HfO2 and its alloys and −11 to +27% (6 values) in ZrO2 and its alloys."], "members": [{"member": "n = 0 (Hf24Zr8O64)", "r²SCAN+rVV10": 68.9, "r²SCAN": 96.3, "PBEsol": 72.9, "LDA": 50.6, "HSE06": 71.1}, {"member": "n = 1 (Hf23Zr7La2O63)", "note": "In every method the tetragonal cell has distorted with the cell's own period, and only 27 to 50% of the Hf and Zr that could have eight bonds keep them. That can halve its permittivity. In r²SCAN+rVV10 the tetragonal cell would deform if it were wholly free, so its permittivity is only that of a held cell. The other methods weren't tested for that. The tetragonal phase's ions don't respond linearly to fields of ±1 MV/cm in r²SCAN+rVV10, so its linear values may hold only for much smaller ones. The tetragonal phase's atoms moved further after its cell was relaxed, which leaves a stress of 0.6 GPa in r²SCAN+rVV10.", "PBEsol": 38.8, "LDA": 33.5, "HSE06": 30.7}, {"member": "n = 2 (Hf21Zr7La4O62)", "note": "In r²SCAN+rVV10 it's nearer to the cubic phase than to the tetragonal one. In every method the tetragonal cell has distorted with the cell's own period, and only 43 to 48% of the Hf and Zr that could have eight bonds keep them. That can halve its permittivity.", "r²SCAN+rVV10": 31.1, "r²SCAN": 34.0, "PBEsol": 33.7, "LDA": 30.5, "HSE06": 32.3}]}, {"quantity": "the monoclinic phase's mean static permittivity", "methods_and_checks": ["DFT, for one domain at 0 K, from structures that the learned potential PET-MAD proposed. Each functional has its own relaxations. Against measurements, the static permittivity of stress-free cells in r²SCAN+rVV10 had errors of −31 to +145% (8 values) in HfO2 and its alloys and −11 to +27% (6 values) in ZrO2 and its alloys."], "members": [{"member": "n = 0 (Hf24Zr8O64)", "r²SCAN+rVV10": 17.9, "r²SCAN": 18.2, "PBEsol": 18.8, "LDA": 18.0, "HSE06": 17.5}, {"member": "n = 1 (Hf23Zr7La2O63)", "r²SCAN+rVV10": 18.6, "r²SCAN": 19.1, "PBEsol": 19.6, "LDA": 18.6, "HSE06": 18.4}, {"member": "n = 2 (Hf21Zr7La4O62)", "r²SCAN+rVV10": 19.0, "r²SCAN": 19.6, "PBEsol": 19.9, "LDA": 18.9, "HSE06": 18.8}], "agreement": {"margin": 0.2, "all methods": {"on_each_member's_sign": {"agree": 3, "disagree": 0}, "on_each_pair's_order": {"agree": 3, "disagree": 0}}, "r²SCAN against r²SCAN+rVV10": {"on_each_member's_sign": {"agree": 3, "disagree": 0}, "on_each_pair's_order": {"agree": 3, "disagree": 0}, "mean_difference": 0.467, "mean_absolute_difference_as_percent_of_the_mean_size": 2.5, "mean_absolute_difference_in_changes_between_members_as_percent_of_their_mean_size": 27.3}, "PBEsol against r²SCAN+rVV10": {"on_each_member's_sign": {"agree": 3, "disagree": 0}, "on_each_pair's_order": {"agree": 3, "disagree": 0}, "mean_difference": 0.933, "mean_absolute_difference_as_percent_of_the_mean_size": 5.0, "mean_absolute_difference_in_changes_between_members_as_percent_of_their_mean_size": 9.1}, "LDA against r²SCAN+rVV10": {"on_each_member's_sign": {"agree": 3, "disagree": 0}, "on_each_pair's_order": {"agree": 3, "disagree": 0}, "mean_difference": 0.0, "mean_absolute_difference_as_percent_of_the_mean_size": 0.4, "mean_absolute_difference_in_changes_between_members_as_percent_of_their_mean_size": 18.2}, "HSE06 against r²SCAN+rVV10": {"on_each_member's_sign": {"agree": 3, "disagree": 0}, "on_each_pair's_order": {"agree": 3, "disagree": 0}, "mean_difference": -0.267, "mean_absolute_difference_as_percent_of_the_mean_size": 1.4, "mean_absolute_difference_in_changes_between_members_as_percent_of_their_mean_size": 18.2}}}]}